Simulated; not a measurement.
{"film": "amorphous La₂O₃", "guest": "Ag", "method": "Plane-wave PAW DFT in our DFT code, at Γ, in fixed periodic cells with one added atom of the guest. Many starts were proposed by a learned potential, and r²SCAN found every structure here, with a cutoff of 330 eV, coarse grids and a held total spin. Energies are single points at those structures, with a free spin and the program's search for lower electronic states, in r²SCAN, r²SCAN+rVV10 and PBEsol at 570 eV, and in HSE06 and DD-PBE0 at 510 eV. (The cutoffs are smooth, and the program's warnings quote their upper ends, 10% higher.) Another method may prefer another site, spin or path than r²SCAN's. DD-PBE0 is PBE0 with 1/ε∞ of exact exchange, here 0.24. A full shell with a wide gap was tested for a magnetic state only in r²SCAN. There is no spin–orbit coupling, and no thermal or zero-point term. A cell's highest filled and lowest empty Kohn–Sham levels are given where they lie at the guest, shifted for its images, which can put them outside the gap.", "cells": "The film is modelled by 6 periodic cells, with no surface, which were chosen from 9 for a low energy and a wide gap. First the learned potential PET-MAD-S 1.6 quenched them from the melt at a median rate of about 400 K/ps, with springs to keep hot anions from pairing. r²SCAN, in an earlier build of our DFT code, then aged each by keeping whichever of over 100 local disturbances lowered it, and r²SCAN+rVV10 relaxed it to zero stress. This record uses 2 of them. Cell 2 is left out, as its film partly crystallised during the searches.", "check_against_measurements": "We found no measured energy of solution or charge level to check these against. Ten ions' bonds in silica, two silicate glasses and As₂Se₃ were a mean of 3.7% from those in X-ray absorption, and mostly too long, which missed our mark of 3%. The measured ions have compensating charges nearby, which these lack, and six are in a glass of another composition.", "known_errors": "Cells scatter by a median 0.14 eV, and in 10 trials another seed's first search moved the stablest energy by a mean of 0.15 eV (each about 6% of a typical one), and at worst by 0.65 eV. In cells four times as large, 9 energies at charge +1 moved by a mean of 0.02 eV (about 1%), 16 at +2 by 0.10 eV (2%), and 10 at higher charges by 0.25 eV (5%), and at worst by 0.53 eV. About a tenth of charged sites have a potential that is centred away from the guest, and can be further off. VASP's r²SCAN, at the same structures, differed from 21 energies of solution by a mean of 0.04 eV (1.5%). A search twice as hard found a site over 0.1 eV lower for 16 of 81 charges, and ended that much higher for 3. Real films have rarer and deeper sites, and other defects, than a few small cells do, and their density may differ.", "film_alone": {"atoms_in_a_cell": {"La": 42, "O": 63}, "density_g_per_cm3": 6.2, "r²SCAN_permittivity_at_Γ_as_a_median_of_three_cells": {"static": 26.45, "optical": 4.24}, "gap_at_Γ_eV": {"r²SCAN": 3.77, "r²SCAN+rVV10": 3.68, "PBEsol": 3.3, "HSE06": 4.79, "DD-PBE0": 5.44}}, "definitions": "An energy of solution is that of moving one atom from its own crystal (fcc Ag, relaxed in each semilocal method on a dense mesh), or from the vacuum, to the lowest site found in a cell. Any electrons go to or from the middle of that method's gap. A real contact sets another Fermi level, and each eV higher adds the charge × 1 eV, so a negative energy needn't mean that the metal dissolves. A charge is the whole cell's, and needn't be the guest's oxidation state. Its images are corrected by Kumagai and Oba's scheme. Charges from −1 to +2 were tried. A learned potential relaxed over 100 starts in a cell, in its voids and its bonds, and at each charge r²SCAN relaxed the lowest few and some others. The guest replaces no atom, so a slow reaction with the film could end lower. A charge has values only if r²SCAN leaves no loose electron, hole or spin in the film in at least half of the cells, though the film's own bonds may take up or give a pair of electrons. A level under 0 or over the gap lies in a band. Two of the film's atoms count as bonded up to 0.33 Å over their covalent radii's sum, unless both are Si, Ge, B or P and they share two or more N, O or C neighbours. A bond is listed as broken or made only if their distance also changes by over 0.5 Å, and a metal's contacts with metals, Si or Ge aren't listed.", "stablest_charge_at_mid-gap": {"r²SCAN": "+1", "r²SCAN+rVV10": "+1", "PBEsol": "+1", "HSE06": "+1", "DD-PBE0": "+1"}, "references'_moments_μB": {"the_free_atom": 1.0}, "mean_charge_levels_over_the_valence_edge_eV": {"r²SCAN": {"+1/−1": 2.3}, "r²SCAN+rVV10": {"+1/−1": 2.29}, "PBEsol": {"+1/−1": 1.89}, "HSE06": {"+1/−1": 2.95}, "DD-PBE0": {"+1/−1": 3.29}}, "methods_agree_on": {"the_stablest_charge": true, "the_sign_from_its_crystal": true, "the_sign_from_the_free_atom": true}, "by_charge": {"−1": {"mean_from_its_crystal_eV": {"r²SCAN": 1.59, "r²SCAN+rVV10": 1.5, "PBEsol": 1.17}, "mean_from_the_free_atom_eV": {"r²SCAN": -1.28, "r²SCAN+rVV10": -1.67, "PBEsol": -1.92, "HSE06": -0.66, "DD-PBE0": -0.65}, "r²SCAN_lowest_sites": {"cell 1": {"from_its_crystal_eV": 1.47, "charge_correction_in_that_eV": 0.07, "film's_bonds_changed": {"broken": {"La–O": 23}, "made": {"La–O": 22}}, "neighbours_Å": "O 2.56, La 3.10, La 3.21, La 3.21, La 3.31", "guest's_Bader_charge_e": -0.55, "cell's_moment_μB": 0, "highest_filled_level": {"over_the_film's_valence_edge_eV": 1.45, "share_on_the_guest": 0.47}, "atoms_within_3.6_Å_of_the_guest_xyz": "O -2.19 -0.02 1.33; La -2.42 1.93 0.14; La 1.05 -1.53 -2.61; La 2.91 -1.15 0.73; La 2.28 2.37 0.36; La -0.98 -1.34 2.87; O -2.21 1.10 -2.26; O 1.21 -2.21 2.24; O 1.81 -2.79 -0.72; O 2.51 0.89 2.19; O -0.87 2.96 1.69; O -1.04 -2.61 -2.10; O 0.75 3.29 -1.03; O 1.16 0.71 -3.31"}, "cell 3": {"charge_correction_in_that_eV": 0.03, "film's_bonds_changed": {"broken": {"La–O": 5}, "made": {"La–O": 4}}, "neighbours_Å": "La 3.25, La 3.30, La 3.43, La 3.45, La 3.50", "guest's_Bader_charge_e": -0.62, "cell's_moment_μB": 0, "highest_filled_level": {"over_the_film's_valence_edge_eV": 0.97, "share_on_the_guest": 0.49}, "lowest_empty_level": {"over_the_film's_valence_edge_eV": 3.71, "share_on_the_guest": 0.28}, "atoms_within_3.6_Å_of_the_guest_xyz": "O -2.02 -1.05 -1.84; La 2.50 1.38 -1.56; La -0.78 0.13 3.20; O -1.73 2.83 -0.54; La 2.81 -0.75 1.81; O -2.82 -0.04 1.96; O 1.62 -0.31 -3.02; La -0.01 -2.07 -2.76; O 0.87 -1.57 2.98; La 0.29 -3.19 1.41; La -3.12 -1.62 0.25; La -2.39 1.29 -2.33; O 0.41 -3.46 -0.89"}}}, "0": {"mean_from_its_crystal_eV": {"r²SCAN": 1.69, "r²SCAN+rVV10": 1.56, "PBEsol": 1.42}, "mean_from_the_free_atom_eV": {"r²SCAN": -1.18, "r²SCAN+rVV10": -1.61, "PBEsol": -1.67, "HSE06": -0.75, "DD-PBE0": -0.75}, "r²SCAN_lowest_sites": {"cell 1": {"from_its_crystal_eV": 1.55, "film's_bonds_changed": {"broken": {"La–O": 23}, "made": {"La–O": 22}}, "neighbours_Å": "O 2.26, O 2.49, La 3.08, La 3.65", "guest's_Bader_charge_e": -0.02, "cell's_moment_μB": 1.0, "guest's_Hirshfeld_moment_μB": 0.33, "highest_filled_level": {"over_the_film's_valence_edge_eV": 1.51, "share_on_the_guest": 0.42}, "lowest_empty_level": {"over_the_film's_valence_edge_eV": 2.51, "share_on_the_guest": 0.39}}, "cell 3": {"film's_bonds_changed": "none", "neighbours_Å": "O 2.22, O 2.70, La 3.14, La 3.22", "guest's_Bader_charge_e": -0.02, "cell's_moment_μB": 1.0, "guest's_Hirshfeld_moment_μB": 0.36, "highest_filled_level": {"over_the_film's_valence_edge_eV": 2.04, "share_on_the_guest": 0.42}, "lowest_empty_level": {"over_the_film's_valence_edge_eV": 2.91, "share_on_the_guest": 0.39}}}}}, "charges_with_no_value": {"+2": "In r²SCAN a hole lies in the film, or in a new bond between its anions, in most or all of the cells."}, "doubts": ["Some of these results are doubtful; see the notes after them."], "notes_on_the_results": {"doubts": ["At charge −1 in cell 1, the film ends 0.21 eV lower in r²SCAN once the guest is taken out again, and that gain isn't counted.", "At charge −1, the cells' sites rank quite differently in PBEsol than in r²SCAN, so the mean there is probably too high, and its levels unsure.", "At charge 0 in cell 1, the film ends 0.21 eV lower in r²SCAN once the guest is taken out again, and that gain isn't counted.", "At charge 0, the cells' sites rank quite differently in PBEsol than in r²SCAN, so the mean there is probably too high, and its levels unsure."]}, "run_times": ["the guest's starting places, by geometry alone, 2 runs: 12 to 24 s each on 4 vCPUs (Intel Xeon).", "relaxations with a learned potential, and not DFT, 16 runs (106 atoms): 5 to 16 s each on one shared H100.", "relaxations at each charge, in r²SCAN at the searches' cutoff, in our DFT code, 2 runs (106 atoms): 116 to 151 s each on one H100.", "relaxations at each charge, in r²SCAN at the searches' cutoff, in our DFT code (106 atoms): 603 s on 4 vCPUs (AMD EPYC 9755).", "single points in r²SCAN, then r²SCAN+rVV10, then PBEsol, with the search for lower states, in our DFT code, 8 runs (105 to 106 atoms): 85 to 767 s each on 8 vCPUs (AMD EPYC, AMD EPYC 9755, Intel Xeon 6975P-C).", "single points in HSE06, then DD-PBE0, with the search for lower states, in our DFT code, 2 runs (105 atoms): 14 to 15 s each on one H200.", "relaxations of the film with the guest taken out, in r²SCAN at the searches' cutoff, in our DFT code, 2 runs (105 atoms): 406 to 581 s each on 4 vCPUs (AMD EPYC 9755).", "single points in r²SCAN, with the search for lower states, in our DFT code (105 atoms): 163 s on 8 vCPUs (AMD EPYC 9755).", "single points in HSE06, then DD-PBE0, with the search for lower states, in our DFT code, 6 runs (106 atoms): 20 to 58 s each on one H100.", "the free atom in r²SCAN, in our DFT code (1 atoms): 19 s on 8 vCPUs (AMD EPYC).", "the free atom in r²SCAN+rVV10, in our DFT code (1 atoms): 20 s on 8 vCPUs (AMD EPYC).", "the free atom in PBEsol, in our DFT code (1 atoms): 10 s on 8 vCPUs (AMD EPYC).", "the free atom in HSE06, in our DFT code (1 atoms): 25 s on 8 vCPUs (AMD EPYC).", "the free atom in DD-PBE0, in our DFT code (1 atoms): 34 s on 8 vCPUs (Intel Xeon).", "the guest's own crystal, relaxed in r²SCAN, in our DFT code (1 atoms): 9 s on 8 vCPUs (AMD EPYC).", "the guest's own crystal, relaxed in r²SCAN+rVV10, in our DFT code (1 atoms): 10 s on 8 vCPUs (AMD EPYC).", "the guest's own crystal, relaxed in PBEsol, in our DFT code (1 atoms): 7 s on 8 vCPUs (AMD EPYC)."]}